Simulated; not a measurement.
{"formula": "Cs2MgSn3Se8", "space_group": "P2_12_12_1", "property": "relaxed structure and ground state", "method": {"name": "r²SCAN+D4", "program": "dft", "in_general": "The crystal is relaxed with density functional theory in a plane-wave PAW code, using r²SCAN+D4, with spin. That is r²SCAN, a meta-GGA functional, with the D4 correction for dispersion forces. DFT starts from a learned potential's guess (PET-MAD or PET-OMat) where that lies near the starting structure, and from the starting structure too where the guess goes far. A few collinear magnetic orders are tried wherever a moment survives, and the relaxation keeps the starting symmetry unless such an order lowers it. All this is at 0 K, for perfectly ordered crystals, without zero-point energy, spin–orbit coupling or a Hubbard U. D4 adds an attraction between pairs of atoms, whose strength goes by their elements, their numbers of neighbours and their estimated charges, and a term for triples. For many elements the pairs' strength can change abruptly with the number of neighbours, which put steps of up to 40 meV per atom in the energies of their measured crystals as we scaled the cells. Such steps turned up with Be, Na, Mg, K, Ca, Cr, Mn, Fe, Co, Ni, Rb, Sr, Tc, Ru, Pd, In, Sn, Cs, Ba, Eu, Re, Os, Tl and Pb, though seldom with some of them. Smaller ones, of up to about 7 meV per atom, also turned up with some of the other elements, most often Mo and W."}, "notes": ["The dispersion term of r²SCAN+D4 can change abruptly with an atom's number of neighbours. As we scaled measured crystals' cells, this put steps of up to 29 meV per atom in the energies of some with Mg, and of up to 7 meV per atom in the energies of some with Sn, and of up to 5 meV per atom in the energies of some with Cs. We didn't check this crystal or its elements' references for such a step. One could make its cell and energy wrong."], "structure": {"cell": {"a": 7.967, "b": 12.867, "c": 18.577}, "sites": [["Cs", "4a", 0.2437, 0.187, 0.1544], ["Cs", "4a", 0.2482, 0.8725, 0.0531], ["Mg", "4a", 0.0174, 0.9984, 0.3467], ["Sn", "4a", 0.005, 0.4817, 0.6521], ["Sn", "4a", 0.2323, 0.4319, 0.9845], ["Sn", "4a", 0.2378, 0.4459, 0.3202], ["Se", "4a", 0.009, 0.1135, 0.9533], ["Se", "4a", 0.0121, 0.1083, 0.7395], ["Se", "4a", 0.0257, 0.881, 0.2341], ["Se", "4a", 0.033, 0.8764, 0.4572], ["Se", "4a", 0.2335, 0.6236, 0.1561], ["Se", "4a", 0.2381, 0.6254, 0.9502], ["Se", "4a", 0.2459, 0.866, 0.8502], ["Se", "4a", 0.2458, 0.6396, 0.3555]], "relaxed_in": "r²SCAN+D4", "starting_structure": "a measured one from the Crystallography Open Database", "before_relaxation": {"space_group": "P2_12_12_1", "cell": {"a": 7.905, "b": 12.766, "c": 18.474}, "sites": [["Cs", "4a", 0.2457, 0.1827, 0.1551], ["Cs", "4a", 0.2492, 0.8699, 0.0535], ["Mg", "4a", 0.0204, 0.9972, 0.3473], ["Sn", "4a", 0.0065, 0.482, 0.6519], ["Sn", "4a", 0.2327, 0.4298, 0.9848], ["Sn", "4a", 0.2371, 0.4483, 0.3198], ["Se", "4a", 0.0085, 0.1151, 0.9523], ["Se", "4a", 0.0126, 0.1069, 0.7389], ["Se", "4a", 0.027, 0.8819, 0.2333], ["Se", "4a", 0.0344, 0.8746, 0.458], ["Se", "4a", 0.2313, 0.6232, 0.1569], ["Se", "4a", 0.2395, 0.6228, 0.9497], ["Se", "4a", 0.2435, 0.8651, 0.8513], ["Se", "4a", 0.2442, 0.6418, 0.3559]]}}, "values": {"volume_Å3_per_atom": 34.01, "density_g_per_cm3": 4.46, "formation_energy_eV_per_atom": -0.884, "band_gap_eV": 1.74, "least_direct_gap_eV": 1.74, "magnetic_order": "none"}, "measured": ["Measured at an unlisted temperature: a = 7.905 Å, b = 12.766 Å and c = 18.474 Å (Morris et al., Chemistry of Materials, 2013; COD 4001811). The relaxed volume is 2.1% larger. In the measured cell, the relaxed fractional coordinates put every atom within 0.06 Å of its measured place."], "notes_on_the_results": {"notes": ["Relaxed Cs₂MgSn₃Se₈: space group P2_12_12_1, 56 atoms in the primitive cell, 34.01 Å³ per atom, 4.46 g/cm³", "Neighbours: Cs1 has 9 Se at 3.70 to 4.28 Å [2 more Se at 4.55 Å]. Cs2 has 9 Se at 3.71 to 4.08 Å. Mg has 4 Se (2 at 2.57, 1 at 2.58 and 1 at 2.59 Å) [MgSe₄ tetrahedron, angles 98 to 116°]. Sn1, Sn2 and Sn3 have 4 Se at 2.47 to 2.59 Å [SnSe₄ tetrahedron, angles 96 to 118°]. Se1 and Se6 have 2 Sn at 2.56 to 2.59 Å (84 to 99° apart) and 3 Cs at 3.71 to 4.28 Å. Se2 and Se8 have 2 Sn at 2.55 to 2.59 Å (84 to 97° apart) and 2 Cs at 3.92 to 4.12 Å. Se3 and Se7 have 1 Sn at 2.47 to 2.49 Å, 1 Mg at 2.57 to 2.58 Å and 2 Cs at 3.70 to 3.89 Å. Se4 has 1 Sn at 2.48 Å, 1 Mg at 2.59 Å and 3 Cs (1 at 3.89, 1 at 4.08 and 1 at 4.15 Å). Se5 has 1 Sn at 2.49 Å, 1 Mg at 2.57 Å and 1 Cs at 3.73 Å. The shortest Sn–Sn distance is 3.44 Å and Mg–Sn 3.77 Å.", "Formation energy: −0.884 eV per atom, from bcc Cs (space group Im-3m), hcp Mg (space group P6_3/mmc), grey Sn (space group Fd-3m) and trigonal Se (space group P3_121).", "Magnetism: no moments survive from a start with parallel spins.", "Band gap (r²SCAN+D4): 1.74 eV, direct, at Γ. The valence bands are as high at a point near k = (0, 0.22, 0), to within 0.01 eV. Here k is in the reciprocal axes of the conventional cell."]}, "run_times": {"this_calculation": ["The learned potential PET-MAD, first guess at the structure, which DFT may not use (56 atoms): 27 s on 4 vCPUs (AMD EPYC).", "r²SCAN+D4 single point, 2 runs (56 atoms): 53 s (6 k-points, spin-polarised) and 1.7 min (24 k-points) on 16 vCPUs.", "r²SCAN+D4 relaxation (56 atoms, 6 k-points, 7 steps): 64 s on 16 vCPUs (AMD EPYC).", "r²SCAN+D4 single point with band energies, 2 runs (56 atoms, 6 k-points): 76 s (bands at 28 k-points) and 2.2 min (bands at 22 k-points) on 16 vCPUs.", "Together these used 1.9 vCPU-hours."]}}